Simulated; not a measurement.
{"formula": "Li4FeH6", "space_group": "Im-3m", "property": "spin–orbit splittings at the band edges", "method": {"name": "r²SCAN with spin–orbit coupling", "program": "dft", "known_error": "In our tests on 11 semiconductors with no atom heavier than tellurium, r²SCAN's split-off energies were typically 5% under the measured ones (in Carrier and Wei, arXiv:cond-mat/0403409), while its gaps are usually too narrow, and its spin splittings have had only one test against measurement (Sakano et al., arXiv:1205.3005)."}, "notes": ["The bands, and so the gap, were made self-consistent with spin–orbit coupling, with no atom moved.", "The crystal has an inversion, which with time reversal keeps every level twofold, so no band's spins are split.", "The remaining notes are on the crystal's structure and ground state.", "The gap in r²SCAN is typically 20 to 30% too narrow, by our tests."], "caution": "The crystal's structure or ground state is in some doubt; see the notes after the results.", "structure": {"cell": {"a": 5.732}, "sites": [["Li", "8c", 0.25, 0.25, 0.25], ["Fe", "2a", 0, 0, 0], ["H", "12e", 0.2787, 0, 0]], "relaxed_in": "r²SCAN", "starting_structure": "a calculated one, made by putting other elements into a structure from the Materials Project or the Crystallography Open Database and relaxing it with the learned potential PET-OMat"}, "values": {"r²SCAN_gap_without_the_coupling_eV": 2.08, "r²SCAN_gap_with_the_coupling_eV": 2.03, "valence_top_at": "Γ", "conduction_bottom_at": "H", "valence_split_off_energy_eV": 0.077, "valence_spin_splitting_meV": 0, "valence_spin_splitting_coefficient_α_eV_Å": 0, "conduction_spin_splitting_meV": 0, "conduction_spin_splitting_coefficient_α_eV_Å": 0}, "ground_state": {"method": "r²SCAN", "program": "dft", "energy_above_hull_meV_per_atom": 11, "magnetic_order": "none"}, "notes_on_the_results": {"notes": ["Without the coupling, the valence edge at Γ is a threefold level. With it, the edge there is twofold, counting spins, and a fourfold level lies 77 meV lower, which is the split-off energy. The coupling has the reverse of its sign in p orbitals, so papers often give this energy a minus sign.", "Without the coupling, the conduction edge isn't a threefold level that lies clear of the other bands, so it gets no split-off energy.", "The remaining notes are on the crystal's structure and ground state.", "The crystal lies 11 meV per atom above another structure of this formula, one built by analogy with a form of Li₄RuH₆, in space group R-3c."]}, "run_times": {"this_property": ["r²SCAN+SOC single point with band energies (11 atoms, 5×5×5 k-mesh, with a search for the band edges over many further k-points): 5 s on 16 vCPUs (Intel Xeon)."]}}